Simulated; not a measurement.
{"step": "CH3CH(CH3)OH* → CH3C(CH3)OH* + H*", "covered_by": "Cl*, 6 in the cell, or 5.9 a nm²", "face": "Ru(0001)", "about": "Part of a network of reactions for the thermal atomic layer deposition of Ru on itself. The slab was cut from the crystal at rev-vdW-DF2's lattice (a = 2.711, c = 4.276 Å), and is 6.4 Å thick, with its lowest 50% of atoms held. In rev-vdW-DF2's tests of this slab with Cl, CO and an adatom, a finer k-mesh than the energies' moved an energy of adsorption by up to 0.01 eV (0.5%), a wider cell (where the site was the same) by 0.01 eV (0.6%), and more held layers by 0.07 eV (3.3%), where the percentages are of those energies' mean size.", "method": "Plane-wave PAW DFT in our DFT code. rev-vdW-DF2 made the structures and vibrations, from starts that learned potentials proposed, and r²SCAN+rVV10, optB88-vdW and RPBE are single points on those structures. optB88-vdW is close kin to rev-vdW-DF2, so their agreement shows little. RPBE has no dispersion, so it binds large fragments too weakly, to the slab and to each other. A star marks what is adsorbed. Energies are electronic, with no zero-point energy unless they say so. PET-MAD ran with D3 dispersion. The slab is Ru64, with its lowest 32 atoms held, in a cell of 1.02 nm² by 25 Å, with a dipole correction. Its k-mesh is 2×2 shifted for structures and 3×3 shifted for energies, which are extrapolated from a Gaussian smearing of 0.2 eV. Each energy had a search for lower electronic states. rev-vdW-DF2's also tested for a magnet, and the other methods have spin only where it found one. In a bond or a structure the slab's atoms are marked (s) and the layer's (l), and z is from the slab's highest atom under the layer alone. Atoms count as bonded within 1.22 times the sum of their covalent radii plus 0.1 Å, and hollows of different stacking aren't told apart. Wavenumbers are with the slab held still, so by the reduced mass the stretch of a bond to one of its atoms is too low, by up to about half where that atom is much the lighter. The layer is held still too, so the stretch of a heavy atom's bond to one of its light atoms can be several times too low. The layer's copies are spectators, and whatever the equation names is added to them. Every structure has that same count, which stay whole on the slab but are arranged anew, and its energy is taken against the layer alone, as its own search arranged it, which needn't be the lowest way. What is added can squeeze the spectators into the rest of a small cell, which can cost more than on a wide face at this coverage. Only a metal atom that is added, bare or in a complex, may bond to spectators, and not if one of its ligands is their like. Any other bond to one counts as another species, and so as another step. Whether such a layer would form, or last at a process's temperature, isn't tested here. Each reactant and product is at its lowest found, in a cell of its own with the whole layer.", "the_layer_alone_in_rev-vdW-DF2": {"copies_by_their_bonds": {"Cl to 3 Ru": 4, "Cl to 2 Ru": 2}}, "search": "The learned potential PET-MAD began 18 scans and 40 guesses with the bonds half made, tried tops in 112 further arrangements of the spectators, and refined the lowest. DFT tried 3 of its lowest paths, and a lower one may exist. Moves between sites, of the spectators too, are taken to be faster than the step.", "known_errors": ["Against 15 barriers of small molecules on Ru, Rh, Ir and NiAl, derived from measurements (three are those of functionals that match molecular beams, one of them RPBE), the mean absolute error was 0.41 eV (46% of the mean size) in rev-vdW-DF2, 0.50 (55%) in r²SCAN+rVV10, 0.35 (39%) in optB88-vdW and 0.16 (18%) in RPBE. On average rev-vdW-DF2 put the 7 from the gas 0.56 eV (77%) too low, the 5 splittings on the surface 0.29 eV (31%) too low and the 3 recombinations 0.28 eV (22%) too high. In rev-vdW-DF2, 29 differences between them of over 0.2 eV (0.87 on average) were 58% off, and 86% had the right sign. So rev-vdW-DF2 missed our pass mark (0.2 eV and 25%, with differences under 50% off and 85% right in sign). RPBE met it. Trends between faces are barely tested. No measured case had a halogen, a precursor or a large ligand, or was on Mo or a silicide.", "That check is of clean faces. Among spectators only two values were checked, water's binding among O on Ru and CO's barrier to burning among O on Rh (with 0.44 of a layer, against the measured 0.5), and the mean absolute error was 0.18 eV (20% of the mean size) in rev-vdW-DF2, 0.33 (37%) in r²SCAN+rVV10, 0.18 (21%) in optB88-vdW and 0.27 (30%) in RPBE. These are too few for a pass.", "A lower arrangement may exist. A fragment that is no step's reactant has seldom had such a start.", "Of 161 random states and tops on covered faces, a search twice as long from another seed found one lower by over 0.1 eV for 29 (18%), by 1.12 eV at most, and only a higher one for 25. It found one for 1 of the 2 that had none.", "In 14 random cases with no spin in the narrower cells, VASP's r²SCAN+rVV10 gave the saddles' heights over their two ends within 0.008 eV of this program's on average (1.0% of their mean size), and 0.04 eV at worst."], "outcome": "The top is a saddle that was converged on DFT's forces, with a negative curvature along its mode. DFT relaxations from its two sides gave the structures before and after it. Those could stop at 0.05 eV/Å, so either may be a shelf and no true minimum.", "top_above_the_reactants_eV": {"covered": {"rev-vdW-DF2": 1.46, "r²SCAN+rVV10": 1.6, "optB88-vdW": 1.49, "RPBE": 1.36, "range": "0.24 eV, 16% of their mean size (0.14 eV without RPBE)"}, "clean": {"rev-vdW-DF2": 0.81, "r²SCAN+rVV10": 0.78, "optB88-vdW": 0.92, "RPBE": 1.16}}, "top_above_the_free_molecule_eV": {"covered": {"rev-vdW-DF2": 0.49, "r²SCAN+rVV10": 0.41, "optB88-vdW": 0.34, "RPBE": 1.43, "range": "1.09 eV, 163% of their mean size (0.15 eV without RPBE)", "signs": "agree"}, "clean": {"rev-vdW-DF2": -0.1, "r²SCAN+rVV10": -0.32, "optB88-vdW": -0.05, "RPBE": 1.14}}, "rates": {"about": "By transition-state theory, at kT/h over the highest in free energy of the top and the two sides, with no tunnelling, diffusion or count of equivalent paths. Where two fragments meet, a constant is per site, and is to be multiplied by both coverages. The adsorbate's atoms vibrate harmonically on a rigid slab, with imaginary modes and those under 50 cm⁻¹ raised to that, which understates the entropy of what is loosely bound. They leave out the layer's own vibrations and the entropy of its arrangements. The products apart have no energy here, so no rise to them is counted.", "°C": [200, 300, 400], "forward": {"rev-vdW-DF2_zero_point_change_to_the_top_eV": -0.22, "rev-vdW-DF2_prefactor_over_the_top_at_300_°C_per_s": "2.2e+13", "log10_rate_constant_per_s": {"rev-vdW-DF2": [0.0, 2.4, 4.1], "r²SCAN+rVV10": [-1.4, 1.3, 3.1], "optB88-vdW": [-0.3, 2.2, 3.9], "RPBE": [1.1, 3.3, 4.9], "range": [2.5, 2.0, 1.8], "range_without_RPBE": [1.4, 1.1, 1.0]}}, "from_the_gas": {"about": "Of an ideal gas that is trapped at every collision, and then either leaves or takes this step, on 15 sites a nm². It assumes a free way to where the path begins, which may be a ready hole in the layer, so the real chance may be orders of magnitude lower.", "collisions_per_site_and_s_at_10_Pa": [10000.0, 9500.0, 8700.0], "log10_chance_per_collision_if_the_way_in_is_free": {"rev-vdW-DF2": [-7.3, -6.5, -5.9], "r²SCAN+rVV10": [-6.5, -5.8, -5.3], "optB88-vdW": [-5.7, -5.2, -4.8], "RPBE": [-17.3, -14.7, -12.9], "range": [11.6, 9.5, 8.1], "range_without_RPBE": [1.6, 1.3, 1.1]}}}, "in_rev-vdW-DF2": {"apart": {"CH3CH(CH3)OH*": "O to 1 Ru", "H*": "H to 3 Ru"}, "along_the_path": {"before": {"eV_against_the_top_on_the_structures_mesh": -1.15, "parting_C5–H6_Å": 1.11, "bonded": "O to 1 Ru"}, "top": {"eV_against_the_top_on_the_structures_mesh": 0.0, "parting_C5–H6_Å": 2.2, "bonded": "H to 1 Ru"}, "after": {"eV_against_the_top_on_the_structures_mesh": -0.3, "parting_C5–H6_Å": 2.8, "bonded": "H to 3 Ru"}}, "at_the_top": {"bonds_to_the_slab_Å": {"H6–Ru(s)": [1.7]}, "own_bonds_Å": {"C1–C5": 1.48, "C5–C7": 1.48, "C5–O11": 1.29}, "bader_charge_e": 0.38, "bader_charges_e": {"C1": 0.02, "C5": 0.72, "C7": 0.01, "O11": -1.11}, "work_function_eV": {"the_layer_alone": 5.26, "with_it": 4.02}, "wavenumbers_cm-1": "312i 51 72 78 103 137 147 168 201 353 396 410 505 802 830 924 960 1014 1034 1180 1329 1338 1358 1379 1399 1420 1433 1492 1612 2697 2904 2911 3000 3013 3063 3074", "to_the_nearest_spectators_Å": ["H12–Cl(l) 1.98", "H4–Cl(l) 2.53", "H4–Cl(l) 2.91"], "structure_Å": "C1 0.00 0.00 3.83; H2 -1.04 -0.33 3.69; H3 0.11 0.35 4.88; H4 0.23 0.85 3.18; C5 0.95 -1.12 3.63; H6 0.50 -1.48 1.51; C7 0.60 -2.48 4.10; H8 1.35 -3.22 3.82; H9 0.54 -2.43 5.20; H10 -0.39 -2.78 3.73; O11 2.16 -0.81 3.32; H12 2.74 -1.63 3.12; Ru(s) -0.23 -1.23 0.00; Cl(l) 3.77 -3.17 2.41; Cl(l) 1.94 2.33 2.05; Cl(l) -1.69 2.65 1.93"}}, "doubts": ["Some of these results are doubtful; see the notes after them."], "notes_on_the_results": {"doubts": ["Past the top one product has yet to bond to the surface. DFT didn't follow the rest of the way, so the barrier may be too low."]}, "run_times": ["a search for a fragment's layers with the learned potential PET-MAD (77 atoms): 969 s on 16 vCPUs (AMD EPYC).", "anneals by molecular dynamics, and relaxations with a learned potential, and not DFT (70 atoms): 92 s on one shared H100.", "relaxations with a learned potential, and not DFT (70 atoms): 1 s on one shared H100.", "rev-vdW-DF2 relaxation of a slab in our DFT code, 4 runs (70 atoms): 33 to 39 s each on 16 vCPUs (AMD EPYC).", "rev-vdW-DF2 single point on a slab in our DFT code, with a search for lower electronic states, 4 runs (70 to 82 atoms): 27 to 277 s each on 16 vCPUs (AMD EPYC, Intel Xeon).", "a search for a fragment's poses with the learned potential PET-MAD (76 atoms): 499 s on 16 vCPUs (AMD EPYC).", "a search for a step's saddles with the learned potential PET-MAD, 2 runs (76 to 82 atoms): 849 to 1,209 s each on 16 vCPUs (AMD EPYC, Intel Xeon).", "a search for a fragment's poses among spectators with the learned potential PET-MAD (82 atoms): 401 s on 16 vCPUs (AMD EPYC).", "rev-vdW-DF2 search for a saddle and its ends in our DFT code, with the learned potential PET-MAD choosing the steps (82 atoms): 3,101 s on 16 vCPUs (Intel Xeon).", "r²SCAN+rVV10 single point on a slab in our DFT code, with a search for lower electronic states, 2 runs (70 to 82 atoms): 141 to 246 s each on 16 vCPUs (AMD EPYC, Intel Xeon).", "optB88-vdW single point on a slab in our DFT code, with a search for lower electronic states, 2 runs (70 to 82 atoms): 41 to 93 s each on 16 vCPUs (AMD EPYC, Intel Xeon).", "RPBE single point on a slab in our DFT code, with a search for lower electronic states, 2 runs (70 to 82 atoms): 38 to 53 s each on 16 vCPUs (AMD EPYC).", "rev-vdW-DF2 force constants of an adsorbate by finite differences in our DFT code, 2 runs (82 atoms): 504 to 1,143 s each on 16 vCPUs (AMD EPYC, Intel Xeon)."]}